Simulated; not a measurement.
{"formula": "CdGa2SnAs4", "space_group": "I-42m", "property": "Seebeck coefficient against doping and temperature", "of": {"carriers": "holes"}, "method": {"name": "Boltzmann equation at a constant relaxation time, on r²SCAN's bands with spin–orbit coupling and without rVV10", "program": "The DFT code and BoltzTraP2 26.3.1", "known_error": "In our tests on 18 doped crystals with gaps under 1 eV in r²SCAN, it missed 76 measured coefficients by 24 μV/K in the median, and nine in ten by under 100."}, "notes": ["BoltzTraP2 interpolated the bands from 125 k-points that symmetry leaves distinct, and misses further points near the edges by about 1 meV.", "The undoped values hang on the gap, and the coefficient above all on the assumption that electrons and holes have the same relaxation time. At 300 K they hold only for a perfect crystal, since a real one's defects can outnumber so few carriers.", "Each mass is that of one parabolic band with as many holes and the same conductivity or Seebeck coefficient. Those are of the holes alone, and count the undoped crystal's own among them.", "The values without an axis are for grains of all orientations side by side.", "While one sign of carrier conducts, the coefficient depends on how the relaxation time changes with energy, and not on its length. The second set of values has scattering in proportion to the density of states, which in doped crystals missed measurements by more, nearly always falling short, and sometimes had the wrong sign.", "Doping only moves the Fermi level in the static crystal's bands, which is crude at 10²¹ per cm³. Phonon drag and polarons are left out, and whether the crystal can be so doped or so heated isn't calculated.", "The remaining notes are on the crystal's structure and ground state.", "The ground state's two gaps alone don't show whether spin–orbit coupling has inverted the bands.", "With spin–orbit coupling a gap in r²SCAN+rVV10 is usually too narrow, unless the bands are inverted, so it needn't be nearer the real one than the gap without."], "caution": "Some of these results are doubtful; see the notes after them.", "structure": {"cell": {"a": 5.852, "c": 11.732}, "sites": [["Cd", "2a", 0, 0, 0], ["Ga", "4d", 0, 0.5, 0.25], ["Sn", "2b", 0, 0, 0.5], ["As", "8i", 0.2502, 0.2502, 0.1346]], "relaxed_in": "r²SCAN+rVV10", "starting_structure": "a calculated one from the Alexandria database"}, "values": {"net_doping_per_cm3": [1e+18, 1e+19, 1e+20, 1e+21], "seebeck_coefficient_microvolt_per_K": {"300 K": [384, 228, 104, 42], "600 K": [22, 335, 187, 79], "900 K": [-78, 234, 248, 111]}, "seebeck_coefficient_with_scattering_by_density_of_states_microvolt_per_K": {"300 K": [136, 67, 49, 19], "600 K": [-201, -170, 73, 35], "900 K": [-106, -182, -40, 48]}, "seebeck_coefficient_by_axis_microvolt_per_K": {"a": {"300 K": [373, 222, 104, 42], "600 K": [18, 332, 185, 80], "900 K": [-79, 228, 246, 112]}, "c": {"300 K": [415, 241, 106, 40], "600 K": [35, 344, 192, 77], "900 K": [-75, 246, 251, 109]}}, "conductivity_over_relaxation_time_1e18_per_ohm_m_s": {"300 K": [0.075, 0.65, 5.7, 50], "600 K": [0.18, 0.6, 5.5, 49], "900 K": [0.8, 0.78, 5.3, 48]}, "conductivity_over_relaxation_time_by_axis_1e18_per_ohm_m_s": {"a": {"300 K": [0.084, 0.7, 6.0, 51], "600 K": [0.2, 0.64, 5.8, 51], "900 K": [0.85, 0.82, 5.5, 50]}, "c": {"300 K": [0.058, 0.55, 5.1, 48], "600 K": [0.15, 0.53, 5.0, 47], "900 K": [0.69, 0.69, 4.9, 45]}}, "undoped_seebeck_coefficient_microvolt_per_K": {"300 K": -289, "600 K": -150, "900 K": -107}, "undoped_seebeck_coefficient_with_scattering_by_density_of_states_microvolt_per_K": {"300 K": -308, "600 K": -139, "900 K": -92}, "undoped_seebeck_coefficient_by_axis_microvolt_per_K": {"a": {"300 K": -288, "600 K": -150, "900 K": -107}, "c": {"300 K": -293, "600 K": -150, "900 K": -106}}, "undoped_conductivity_over_relaxation_time_1e18_per_ohm_m_s": {"300 K": 0.016, "600 K": 0.29, "900 K": 0.91}, "undoped_conductivity_over_relaxation_time_by_axis_1e18_per_ohm_m_s": {"a": {"300 K": 0.017, "600 K": 0.31, "900 K": 0.97}, "c": {"300 K": 0.013, "600 K": 0.24, "900 K": 0.78}}, "undoped_carriers_of_each_sign_per_cm3": {"300 K": 1.6e+16, "600 K": 4.2e+17, "900 K": 1.8e+18}, "fermi_level_below_the_valence_band_top_eV": {"300 K": [-0.03, 0.03, 0.14, 0.39], "600 K": [-0.15, -0.04, 0.11, 0.38], "900 K": [-0.25, -0.13, 0.06, 0.36]}, "conductivity_mass_in_electron_masses": {"300 K": [0.37, 0.43, 0.49, 0.57], "600 K": [0.47, 0.48, 0.51, 0.57], "900 K": [0.52, 0.52, 0.53, 0.59]}, "seebeck_mass_in_electron_masses": {"300 K": [0.44, 0.56, 0.82, 1.4], "600 K": [0.76, 0.79, 0.93, 1.4], "900 K": [0.97, 0.97, 1.1, 1.4]}, "highest_power_factor_over_relaxation_time_1e10_W_per_m_K2_s": {"300 K": 8.6, "600 K": 31, "900 K": 59}, "doping_at_that_power_factor_per_cm3": {"300 K": 1e+21, "600 K": 1e+21, "900 K": 1e+21}, "seebeck_coefficient_at_that_power_factor_microvolt_per_K": {"300 K": 42, "600 K": 79, "900 K": 111}, "with_a_coefficient_of_at_least_100_microvolt_per_K": {"highest_power_factor_over_relaxation_time_1e10_W_per_m_K2_s": {"300 K": 6.3, "600 K": 29}, "doping_at_that_power_factor_per_cm3": {"300 K": 1e+20, "600 K": 6e+20}, "seebeck_coefficient_at_that_power_factor_microvolt_per_K": {"300 K": 101, "600 K": 101}}, "gap_of_these_bands_eV": 0.19}, "ground_state": {"method": "r²SCAN+rVV10", "program": "dft", "energy_above_hull_meV_per_atom": 24, "magnetic_order": "none"}, "notes_on_the_results": {"notes": ["The undoped crystal's own electrons and holes change the coefficient by 10 μV/K or more up to 10¹⁹ per cm³ at 600 K and up to 10¹⁹ at 900 K, and the second set's often at heavier doping and lower temperature too. Those values, of which some even have their sign reversed, hang on the gap, and on giving electrons and holes the same relaxation time. r²SCAN usually makes a gap too narrow. HSE06 gives these bands a gap of 0.57 eV.", "The bands have a gap of 0.19 eV, against a gap of 0.29 eV without spin–orbit coupling.", "Within 0.3 eV of their top, the valence bands have maxima at Γ (one valley) and at Γ (one valley, 0.09 eV lower).", "The highest power factor is sought among the dopings of 10¹⁷ to 10²¹ per cm³ that give the coefficient the carriers' own sign, and leave the Fermi level within 0.5 eV of the gap. At 300, 600 and 900 K it is still rising at one of those limits. At 300 and 600 K its coefficient is under 100 μV/K in size, so the carriers' own conduction of heat would leave a poor thermoelectric.", "The remaining notes are on the crystal's structure and ground state.", "In r²SCAN+rVV10, a gap as narrow as this crystal's is often half the real one, or less."]}, "run_times": {"this_property": ["r²SCAN single point, 2 runs (8 atoms): 9 s (75 k-points) and 14 s (200 k-points) on 4 vCPUs (AMD EPYC).", "r²SCAN single point with band energies, 3 runs (8 atoms, 147 k-points): from 8 s (bands at 3 k-points) to 40 s (bands at 70 k-points) on 4 vCPUs (AMD EPYC), summing to 61 s.", "r²SCAN+SOC single point with band energies, 4 runs (8 atoms, 5×5×5 k-mesh): from 19 s (bands at 12 k-points) to 48 s (bands at 52 k-points) on 16 vCPUs (AMD EPYC), summing to 2.1 min.", "BoltzTraP2, band interpolation and Boltzmann transport (8 atoms, 10 bands, 125 irreducible k-points): 7 s on 4 vCPUs (AMD EPYC).", "BoltzTraP2, band interpolation and search for valleys (8 atoms, 10 bands, 125 irreducible k-points): 7 s on 4 vCPUs (AMD EPYC).", "Together these used 40 vCPU-minutes."]}}